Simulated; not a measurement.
{"formula": "CsPbI3", "space_group": "Pm-3m", "property": "refractive index and optical absorption", "method": {"name": "r²SCAN+rVV10 by independent particles, moved to HSE06's gap, without excitons, local fields, phonons or spin–orbit coupling", "program": "dft", "known_error": "In our tests on 54 crystals with direct gaps over 1.2 eV, it missed the refractive index measured below the gap by 3% on average, while Abbe numbers were about a quarter too high, and absorption near the edge was often only half the measured."}, "notes": ["The onsets share the error of HSE06's gap. In our tests on 56 compounds of Tl, Pb or Bi, HSE06 without spin–orbit coupling missed the measured gap by 0.5 eV on average, and was usually too wide.", "If this is a halide perovskite, its gap with the coupling is far too narrow: in our tests by 0.5 eV with germanium, and in static cubic cells by 1.1 to 2.1 with tin and 1.5 with lead.", "The remaining notes are on the crystal's structure and ground state.", "A real form can lie above another if it is made at high pressure or temperature. DFT can also misrank two forms, as r²SCAN puts rutile above anatase, and hcp Co above bcc.", "The ground state's two gaps alone don't show whether spin–orbit coupling has inverted the bands.", "Without spin–orbit coupling, the gap in r²SCAN+rVV10 of a compound of Pb, Bi or Po can be far wider than the real one, as it is in PbTe and Bi₂Te₃.", "With spin–orbit coupling a gap in r²SCAN+rVV10 is usually too narrow, unless the bands are inverted, so it needn't be nearer the real one than the gap without."], "caution": "Some of these results are doubtful; see the notes after them.", "values": {"refractive_index_at_long_wavelengths": 2.33, "electronic_permittivity": 5.43, "refractive_index_at_589_nm": 2.77, "abbe_number": null, "onset_of_direct_absorption_at_1_per_μm_eV": 1.8, "onset_above_band_gap_eV": 0.04, "onset_of_direct_absorption_at_10_per_μm_eV": 2.5, "direct_absorption_at_589_nm_per_μm": 4.0, "efficiency_of_an_ideal_solar_cell_0.5_μm_thick_by_direct_absorption_percent": 25.9}, "measured": ["Measured on CsPbI3 (phase not stated): refractive index 2.46 (at 435 nm)."], "structure": {"cell": {"a": 6.269}, "sites": [["Cs", "1a", 0, 0, 0], ["Pb", "1b", 0.5, 0.5, 0.5], ["I", "3c", 0, 0.5, 0.5]], "relaxed_in": "r²SCAN+rVV10", "starting_structure": "a calculated one from the Materials Project"}, "ground_state": {"method": "r²SCAN+rVV10", "program": "dft", "energy_above_hull_meV_per_atom": 59, "magnetic_order": "none"}, "notes_on_the_results": {"notes": ["Every transition is moved up by 0.19 eV, which makes the least direct gap 1.76 eV, as in HSE06. That is also its band gap.", "The transition across r²SCAN+rVV10's least direct gap, at R, is allowed: its Kane energy 2|p|²/m is 11.16 eV, as a mean over polarisations. That is summed over the 3 transitions within about 0.03 eV of the lowest.", "Up to 9 eV, the mean ε₂, smoothed by 0.1 eV, has peaks of 7.8 at 3.6 eV and 5.6 at 6.8 eV.", "Light of 589 nm lies above the direct gap, so the index there is the real part of a complex one, which we haven't tested and which can change fast with the wavelength. The index rises by 0.2644 from 656 to 486 nm, for an Abbe number of 6.7, which doesn't count, since the crystal absorbs at or near those wavelengths.", "Sunlight (AM1.5G) offers 20.6 mA/cm² above the band gap of 1.76 eV, of which a film 500 nm thick on a mirror, with no reflection at its front, absorbs 19.2. With only the radiative loss of a perfect absorber with that gap, a film's efficiency would be 25.9%.", "Spin–orbit coupling, which is left out, narrows the least direct gap by 1.36 eV, and may move the onsets by as much. The absorption at 589 nm could then be much stronger. A solar cell's efficiency could be far from this one.", "The remaining notes are on the crystal's structure and ground state.", "The crystal lies 59 meV per atom above another structure of this formula, a measured one (COD 4127358) in space group Pnma."]}, "run_times": {"this_property": ["HSE06 single point with band energies (5 atoms, 54 k-points, bands at 1 k-point): 10 s on 16 vCPUs (AMD EPYC).", "r²SCAN+rVV10 single point with independent-particle optics (5 atoms, 5×5×5 k-mesh, 78 bands, k·p interpolation between the k-points): 23 s on 4 vCPUs (AMD EPYC).", "r²SCAN+rVV10 single point with independent-particle optics (5 atoms, 5×5×5 k-mesh, 1 k-point for the optics, 13 empty bands): 11 s on 4 vCPUs (AMD EPYC).", "Together these used 4.9 vCPU-minutes."]}}